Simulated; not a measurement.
{"formula": "Y2Co2Ga3", "space_group": "C2/m", "property": "magnetic moments under pressure", "method": {"name": "r²SCAN, from cells of slightly less and more volume with the shape and atoms relaxed, at 0 K", "program": "dft", "known_error": "In our tests of r²SCAN on three strongly magnetic metals, the net moment's fall with pressure was within 12% of the measured one in two of them, but three times too small in YFe₂, and in 29 crystals whose d ln m/d ln V was 1 or more, another meta-GGA found no magnetic order in half, and typically differed by a factor of two in the rest."}, "notes": ["The remaining notes are on the crystal's structure and ground state.", "r²SCAN puts the magnetic metals Cr, Fe and Co too low in energy beside many of their compounds, so one that has been made can seem unstable, most of all where that element is among its competing phases.", "r²SCAN can give a metal moments that are too large, or that the real one lacks, and can choose the wrong order."], "caution": "The crystal's structure or ground state is in some doubt; see the notes after the results.", "structure": {"cell": {"a": 10.046, "b": 3.954, "c": 6.904, "beta": 116.62}, "sites": [["Y", "4i", 0.3567, 0, 0.2281], ["Co", "4i", 0.3699, 0, 0.8037], ["Ga", "2a", 0, 0, 0], ["Ga", "4i", 0.1452, 0, 0.4453]], "relaxed_in": "r²SCAN", "starting_structure": "a calculated one from the Alexandria database"}, "values": {"log_moment_slope_with_log_volume": 5.59, "hydrostatic_bulk_modulus_GPa": 87.4}, "ground_state": {"method": "r²SCAN", "program": "dft", "energy_above_hull_meV_per_atom": 97, "magnetic_order": "antiferromagnetic"}, "notes_on_the_results": {"notes": ["With 2% less and more volume (steps of 0.02 in ln V), and the shape and atoms relaxed, in the same magnetic order, the pressure changes by +1.83 and −1.66 GPa, which is a bulk modulus of 87.4 GPa. Each 1% of volume changes a by 0.49%, b by 0.19% and c by 0.40%, and the angles too.", "The integral of the spin density's size, which is 0.39 μB per atom, changes by −11.65% when squeezed and by +10.72% when stretched, so d ln m/d ln V is 5.59.", "The remaining notes are on the crystal's structure and ground state.", "In its magnetic order, a distortion strains the crystal by up to 0.2% and shifts atoms by up to 0.01 Å, which is averaged out in the structure that is given."]}, "run_times": {"this_property": ["r²SCAN relaxation in a fixed cell, 11 runs (14 atoms, 420 k-points, spin-polarised): from 54 s (1 step) to 3.9 min (4 steps) on 16 vCPUs, summing to 24 min."]}}